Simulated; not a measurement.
{"formula": "YbPtSn", "space_group": "P-62m", "property": "Mössbauer parameters", "of": {"nucleus": "119Sn"}, "method": {"name": "r²SCAN", "program": "dft", "known_error": "In our tests its isomer shifts missed 27 measured ones by 0.12 mm/s on average, and its splittings were typically a quarter off, and too large for tin(II)."}, "notes": ["The parameters are for atoms at rest. Velocities are for the γ ray of 23.87 keV. The splitting has the sign of eQVzz, for the excited level's tabulated quadrupole moment Q of −132 mb (Stone, IAEA, INDC(NDS)-0833, 2021).", "The isomer shift is against CaSnO₃ or SnO₂, from the density at the nucleus by a straight line that is fitted to the measured shifts of 27 sites. How well it ranks similar crystals hasn't been tested.", "Spin–orbit coupling is left out, which can move the gradients at and beside Yb, Pt and Sn. In our tests it moved some heavy elements' by next to nothing, and Bi's in Bi₂Se₃ by over half.", "The remaining notes are on the crystal's structure and ground state.", "A real form can lie above another if it is made at high pressure or temperature. DFT can also misrank two forms, as r²SCAN puts rutile above anatase, and hcp Co above bcc.", "r²SCAN binds trivalent Yb too weakly, by about 0.6 eV for each Yb atom beyond its usual error, and divalent YbCl₂ by 0.4, in our tests against measurement. It also puts Yb's filled 4f levels too high, which narrows the gap of a compound of divalent Yb or closes it."], "caution": "The crystal's structure or ground state is in some doubt; see the notes after the results.", "structure": {"cell": {"a": 7.455, "c": 4.025}, "sites": [["Yb", "3f", 0.4071, 0, 0], ["Pt", "1a", 0, 0, 0], ["Pt", "2d", "1/3", "2/3", 0.5], ["Sn", "3g", 0.7403, 0, 0.5]], "relaxed_in": "r²SCAN", "starting_structure": "a calculated one from the Materials Project"}, "values": {"sites": {"Sn": {"isomer_shift_mm_per_s": 1.74, "quadrupole_splitting_mm_per_s": -0.52, "Vzz_1e21_V_per_m2": 5.76, "asymmetry": 0.78, "Vzz_axis": "at right angles to c"}}}, "ground_state": {"method": "r²SCAN", "program": "dft", "energy_above_hull_meV_per_atom": 15, "magnetic_order": "none"}, "notes_on_the_results": {"notes": ["By Löwdin's projections, Sn's valence shell holds 1.23 s and 2.75 p electrons, of which the p orbital along the axis of Vzz holds 0.85 electrons, and the two across it 0.95 each on average. These counts move charge from anions to cations, so they compare only between sites with like neighbours, and to about 0.03 electron. In our tests an imbalance of under 0.2 electron followed the gradient poorly. In a few test crystals an s electron was worth about +3.6 mm/s of shift, and a p electron −0.4.", "The remaining notes are on the crystal's structure and ground state.", "The crystal lies 15 meV per atom above another structure of this formula, one built by analogy with a form of YPtSn, in space group Pnma.", "Spin–orbit coupling takes the ground state's density of states at the Fermi level from 1.10 to 1.98 per eV per atom. So large a change may come from a sharp peak, and is then unreliable."]}, "run_times": {"this_property": ["r²SCAN single point with electric field gradients (9 atoms, 2,420 k-points): 35 s on 16 vCPUs (AMD EPYC).", "r²SCAN single point with electric field gradients (9 atoms, 1,296 k-points): 75 s on 4 vCPUs (AMD EPYC).", "r²SCAN single point (9 atoms, 588 k-points): 55 s on 4 vCPUs (AMD EPYC).", "Together these used 18 vCPU-minutes."]}}